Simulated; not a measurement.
{"material": "amorphous Ho₂Mg₂O₅ on monolayer MoSe₂", "family": "amorphous insulators on monolayer channels", "design": {"channel": "MoSe2", "host": "Mg", "guest": "Ho", "share": 0.5, "nitrogen": 0}, "what": "one periodic stack of amorphous Ho₂Mg₂O₅ and monolayer MoSe₂, with two interfaces", "formula": "Ho30Mg30Mo12H8O79Se24", "method": "A stack is periodic, with one perfect trigonal prismatic sheet of 12 formula units between the two faces of a film of the insulator. The film was melted and quenched alone by the learned potential PET-MAD, with every mass set to 25 u, and four hydrogens on each face, which extra anions balance (two H₂O in an oxide). Restraints kept it within 21 Å, the anions apart, and each hydrogen on an anion near its face. That potential, with D3's dispersion, laid the sheet on the film and set the stack's height. Then r²SCAN+rVV10 relaxed its atoms for up to about eight steps at Γ, and r²SCAN at one other k-point lined up the sheet and the film's middle by the potentials at their atoms. The insulator's edges are medians over 6 cells of the glass alone, which PET-MAD quenched and r²SCAN relaxed. They are from PBE0 with 1/ε∞ of exact exchange, in one snapshot of PET-MAD's zero-point and 300 K vibrations. The sheet is cut from the 2H crystal, as r²SCAN+rVV10 relaxes that. Its edges are the free sheet's in HSE06, each moved as spin–orbit coupling moves r²SCAN's. The code is our DFT code, but for the crystal, the spin–orbit shifts and the glass's ε∞, which are VASP's.", "check_against_measurements": {"summary": "This method failed its check, against 20 barriers for holes by photoemission on MoS₂ and WS₂ of one or more layers. A change of insulator was 1.31 eV off (root mean square), where 0.5 was allowed and predicting no change gives 1.28. The values were 1.0 eV off, and the worst, one each of TiO₂ and ZnO, 2.5 eV. Three changes of channel on silica were 0.95 eV off, against 0.57. Six conduction edges by internal photoemission were from 0.4 eV too low to 1.4 eV too high. These figures are from before hydrogen was tethered to the anions in the melt. The channel's gap, which the barrier for electrons subtracts, is unchecked, as are the density, the permittivity and the bonds.", "properties": {}}, "known_limit": "Where our DFT code holds a lanthanide's 4f shell in the core, it uses pslibrary's PAW files with an added f projector. That projector was set by agreement with VASP, so a repeat in VASP isn't wholly independent.", "caveats": ["The barriers rest on the dipoles of the film's faces, which the potential and the assumed amount of hydrogen set, and the standard errors leave that out. The potential feels no long-range field, and nothing keeps a film unpolarised. So a stack's barriers are for the film's middle, between faces whose own can differ by 2 eV. An insulator that is grown on a sheet may meet it quite differently, and its screening of the sheet's gap isn't included.", "A stack has a gap if r²SCAN gives it over 0.3 eV at its one k-point. The others are averaged in, and the mean is unsound if they are the majority.", "The learned potential treated Ho as Y. DFT has Ho with its 4f shell in the core, so the edges leave out any 4f levels.", "By our own rule, a cell is partly crystallised if its cations' strongest Bragg peak is over half a perfect crystal's. Glassy ones have 0.15 to 0.4 of it, and some lie between.", "The hybrid's gaps of these glasses can miss those of real films by about 2 eV either way. Silica's is 9.9 eV against a measured 8.9 (Afanas'ev and Stesmans, 2000).", "The quick quench leaves defects in some films, such as molecules of water, or silicon with under four anions."], "this_stack": {"electron_barrier_ev": 2.944, "hole_barrier_ev": 0.988, "r2scan_gap_at_one_k_point_ev": 1.355}, "mean_of_all_stacks": {"electron_barrier_ev": 3.032, "hole_barrier_ev": 0.902, "percent_with_a_gap": 100.0}, "partly_crystallised": false, "strongest_bragg_peak_of_the_cations": 0.314, "closest_pair_across_without_hydrogen": {"atoms": "Se–O", "angstrom": 2.96}, "hydrogens_on_no_anion": 0, "oxygens_with_two_or_more_hydrogens": 0, "quench_ps": 14.7, "structure_from_learned_potential": {"lattice_angstrom": [[11.46, 0.0, 0.0], [-5.73, 9.924, 0.0], [0.0, 0.0, 26.294]], "sites_fractional": [["Mo", 0.159, 0.6638, 0.054], ["Se", 0.8237, 0.3298, 0.9922], ["Se", 0.8238, 0.3298, 0.1176], ["Mo", 0.3245, 0.9969, 0.0528], ["Se", 0.9925, 0.6619, 0.9907], ["Se", 0.9931, 0.6647, 0.1168], ["Mo", 0.1595, 0.1637, 0.0531], ["Se", 0.8242, 0.827, 0.9917], ["Se", 0.8278, 0.8302, 0.115], ["Mo", 0.3252, 0.4961, 0.0539], ["Se", 0.9923, 0.1678, 0.9917], ["Se", 0.992, 0.1627, 0.1165], ["Mo", 0.4912, 0.8288, 0.0535], ["Se", 0.1583, 0.4965, 0.9916], ["Se", 0.1589, 0.4973, 0.1172], ["Mo", 0.4923, 0.3306, 0.0534], ["Se", 0.1587, 0.9975, 0.9891], ["Se", 0.159, 0.9974, 0.1161], ["Mo", 0.657, 0.6613, 0.0539], ["Se", 0.3261, 0.3305, 0.9903], ["Se", 0.3249, 0.3292, 0.1162], ["Mo", 0.8262, 0.9972, 0.0531], ["Se", 0.4914, 0.6624, 0.9906], ["Se", 0.4909, 0.6627, 0.1166], ["Mo", 0.6577, 0.1632, 0.054], ["Se", 0.3253, 0.8293, 0.9905], ["Se", 0.326, 0.8314, 0.1164], ["Mo", 0.8255, 0.4975, 0.0543], ["Se", 0.4927, 0.1636, 0.9902], ["Se", 0.4896, 0.1634, 0.1158], ["Mo", 0.9949, 0.8305, 0.053], ["Se", 0.6594, 0.4969, 0.9907], ["Se", 0.6582, 0.4967, 0.1171], ["Mo", 0.9915, 0.3313, 0.0549], ["Se", 0.6584, 0.9968, 0.9906], ["Se", 0.6596, 0.9955, 0.1156], ["Mg", 0.0444, 0.0819, 0.3951], ["O", 0.5252, 0.5782, 0.4655], ["O", 0.6895, 0.3355, 0.3041], ["Mg", 0.9308, 0.1745, 0.632], ["Ho", 0.1636, 0.6795, 0.2959], ["O", 0.01, 0.5244, 0.7911], ["O", 0.7733, 0.1617, 0.8386], ["O", 0.2962, 0.672, 0.4859], ["O", 0.4651, 0.137, 0.7406], ["Ho", 0.1498, 0.4515, 0.8227], ["O", 0.6592, 0.3481, 0.4227], ["O", 0.2386, 0.1174, 0.561], ["O", 0.0666, 0.8461, 0.8205], ["Ho", 0.1431, 0.7032, 0.4179], ["O", 0.7829, 0.2222, 0.6211], ["Mg", 0.9777, 0.0887, 0.5098], ["Ho", 0.2028, 0.9958, 0.4673], ["O", 0.5989, 0.7047, 0.711], ["O", 0.7033, 0.3083, 0.5303], ["Ho", 0.5387, 0.6856, 0.2782], ["Ho", 0.6599, 0.4746, 0.4878], ["O", 0.4949, 0.3871, 0.5428], ["O", 0.3798, 0.3366, 0.6452], ["O", 0.8262, 0.1159, 0.2862], ["Mg", 0.9756, 0.4334, 0.7237], ["O", 0.4696, 0.1156, 0.634], ["O", 0.3429, 0.9234, 0.4252], ["O", 0.0549, 0.5252, 0.5607], ["O", 0.0229, 0.6904, 0.3465], ["O", 0.4907, 0.9964, 0.5464], ["O", 0.271, 0.4116, 0.5333], ["Mg", 0.0061, 0.1223, 0.2851], ["Ho", 0.4641, 0.1794, 0.5535], ["O", 0.6274, 0.8375, 0.5178], ["O", 0.109, 0.9481, 0.3929], ["O", 0.136, 0.264, 0.2371], ["Mg", 0.5205, 0.5877, 0.7731], ["O", 0.8979, 0.7513, 0.7189], ["Mg", 0.6758, 0.9861, 0.2461], ["O", 0.4421, 0.3963, 0.3896], ["Ho", 0.7188, 0.0266, 0.364], ["Mg", 0.0697, 0.3686, 0.3727], ["O", 0.9617, 0.3833, 0.8859], ["O", 0.4038, 0.1731, 0.4704], ["Mg", 0.7233, 0.6376, 0.6883], ["O", 0.002, 0.5267, 0.6602], ["Ho", 0.1141, 0.4392, 0.4967], ["Mg", 0.1616, 0.5225, 0.624], ["O", 0.869, 0.0445, 0.5745], ["Ho", 0.2462, 0.9754, 0.7638], ["O", 0.2793, 0.1347, 0.8166], ["Mg", 0.9768, 0.9543, 0.6982], ["O", 0.3005, 0.9042, 0.3008], ["O", 0.6827, 0.6548, 0.3251], ["Mg", 0.3821, 0.1842, 0.6791], ["O", 0.1126, 0.7825, 0.4928], ["Ho", 0.7248, 0.1094, 0.5436], ["O", 0.5791, 0.0744, 0.2214], ["O", 0.8688, 0.2459, 0.3759], ["O", 0.5205, 0.889, 0.6659], ["Mg", 0.1545, 0.9774, 0.611], ["Ho", 0.8408, 0.4472, 0.5941], ["O", 0.3037, 0.6289, 0.2387], ["O", 0.0582, 0.2314, 0.8402], ["Ho", 0.4446, 0.6242, 0.5361], ["Mg", 0.4702, 0.6979, 0.6459], ["O", 0.2784, 0.6825, 0.3615], ["O", 0.3424, 0.6963, 0.59], ["O", 0.6374, 0.996, 0.754], ["O", 0.9242, 0.2331, 0.4995], ["Mg", 0.4024, 0.9026, 0.612], ["O", 0.669, 0.8241, 0.2177], ["O", 0.1112, 0.2278, 0.3458], ["O", 0.3017, 0.5859, 0.683], ["O", 0.8625, 0.0428, 0.6892], ["O", 0.0535, 0.4458, 0.3024], ["Ho", 0.3344, 0.3293, 0.4665], ["O", 0.6517, 0.0883, 0.4556], ["Ho", 0.3767, 0.7605, 0.7428], ["O", 0.7983, 0.6536, 0.4315], ["O", 0.5499, 0.8148, 0.4077], ["Mg", 0.9099, 0.1862, 0.8886], ["O", 0.1847, 0.0312, 0.6885], ["O", 0.2027, 0.8348, 0.608], ["Ho", 0.5578, 0.0729, 0.8109], ["Mg", 0.4539, 0.275, 0.7922], ["Ho", 0.8109, 0.3673, 0.823], ["O", 0.1893, 0.7677, 0.7328], ["Mg", 0.1925, 0.7165, 0.5474], ["Mg", 0.8888, 0.7895, 0.7895], ["O", 0.0161, 0.957, 0.2967], ["O", 0.8486, 0.9444, 0.3922], ["Ho", 0.906, 0.7971, 0.3494], ["Ho", 0.0814, 0.0521, 0.8462], ["Mg", 0.4178, 0.8795, 0.3528], ["O", 0.9557, 0.9864, 0.7767], ["Ho", 0.8164, 0.3041, 0.4448], ["O", 0.9029, 0.8856, 0.501], ["O", 0.1221, 0.3215, 0.6319], ["O", 0.3481, 0.1795, 0.3087], ["O", 0.6996, 0.6528, 0.8104], ["O", 0.1847, 0.636, 0.8694], ["Ho", 0.4738, 0.8834, 0.474], ["O", 0.5524, 0.0755, 0.3572], ["Mg", 0.8524, 0.3056, 0.3056], ["Ho", 0.6431, 0.4553, 0.3566], ["Mg", 0.2495, 0.2881, 0.5891], ["Ho", 0.7112, 0.7911, 0.4479], ["O", 0.8093, 0.6077, 0.5431], ["Ho", 0.0502, 0.7325, 0.6707], ["O", 0.5852, 0.6541, 0.6028], ["Ho", 0.6324, 0.1364, 0.6864], ["Ho", 0.3976, 0.5846, 0.3938], ["O", 0.0153, 0.4891, 0.4349], ["Mg", 0.552, 0.4662, 0.6111], ["O", 0.6007, 0.2815, 0.8306], ["O", 0.2201, 0.4223, 0.4256], ["Ho", 0.8896, 0.1398, 0.7698], ["Ho", 0.7977, 0.824, 0.5747], ["O", 0.4303, 0.4004, 0.7523], ["O", 0.564, 0.8712, 0.3047], ["O", 0.3527, 0.5916, 0.7891], ["O", 0.7142, 0.4948, 0.6457], ["Mg", 0.1971, 0.9944, 0.3214], ["O", 0.9609, 0.8621, 0.6272], ["O", 0.1299, 0.1464, 0.4625], ["O", 0.0736, 0.3389, 0.746], ["O", 0.7964, 0.281, 0.743], ["Mg", 0.202, 0.4401, 0.2672], ["Mg", 0.6786, 0.8988, 0.7039], ["Mg", 0.1289, 0.7148, 0.8141], ["Mg", 0.9263, 0.7288, 0.4911], ["Ho", 0.2647, 0.3905, 0.7046], ["O", 0.3637, 0.4997, 0.3115], ["Mg", 0.515, 0.1393, 0.4214], ["O", 0.8947, 0.0049, 0.8922], ["O", 0.3631, 0.89, 0.8056], ["Mg", 0.307, 0.3107, 0.3344], ["Ho", 0.501, 0.1365, 0.2882], ["H", 0.3066, 0.655, 0.2038], ["H", 0.5901, 0.1133, 0.1882], ["H", 0.1786, 0.2429, 0.2102], ["H", 0.729, 0.8193, 0.1934], ["H", 0.0117, 0.4636, 0.9061], ["H", 0.2691, 0.6989, 0.8848], ["H", 0.8336, 0.9312, 0.9132], ["H", 0.6864, 0.6261, 0.8455]]}, "structure_after_r2scan": {"lattice_angstrom": [[11.46, 0.0, 0.0], [-5.73, 9.924, 0.0], [0.0, 0.0, 26.294]], "sites_fractional": [["Mo", 0.1399, 0.6601, 0.0563], ["Se", 0.8054, 0.3265, 0.9939], ["Se", 0.804, 0.3264, 0.1203], ["Mo", 0.3061, 0.9935, 0.0556], ["Se", 0.9731, 0.6582, 0.9925], ["Se", 0.9735, 0.6612, 0.1192], ["Mo", 0.1394, 0.1604, 0.0558], ["Se", 0.8049, 0.8244, 0.9929], ["Se", 0.8086, 0.8268, 0.1174], ["Mo", 0.3059, 0.493, 0.0564], ["Se", 0.9736, 0.1655, 0.994], ["Se", 0.972, 0.1587, 0.1197], ["Mo", 0.4728, 0.826, 0.0557], ["Se", 0.1391, 0.4929, 0.9939], ["Se", 0.1404, 0.4944, 0.1203], ["Mo", 0.4728, 0.3263, 0.0556], ["Se", 0.1402, 0.9946, 0.9919], ["Se", 0.1393, 0.9932, 0.1188], ["Mo", 0.6384, 0.6586, 0.0559], ["Se", 0.3062, 0.3271, 0.9926], ["Se", 0.3063, 0.3258, 0.1192], ["Mo", 0.8067, 0.9937, 0.055], ["Se", 0.4716, 0.6586, 0.9926], ["Se", 0.473, 0.6598, 0.1193], ["Mo", 0.6385, 0.159, 0.0563], ["Se", 0.3058, 0.826, 0.9926], ["Se", 0.3072, 0.8277, 0.1192], ["Mo", 0.8057, 0.4936, 0.0565], ["Se", 0.4732, 0.1598, 0.9924], ["Se", 0.4714, 0.1596, 0.1191], ["Mo", 0.9746, 0.8267, 0.0549], ["Se", 0.6398, 0.4928, 0.9926], ["Se", 0.6383, 0.4928, 0.1195], ["Mo", 0.9725, 0.3282, 0.0577], ["Se", 0.639, 0.9934, 0.9922], ["Se", 0.6405, 0.9917, 0.1182], ["Mg", 0.049, 0.0863, 0.3964], ["O", 0.5306, 0.5792, 0.4656], ["O", 0.6918, 0.3384, 0.3055], ["Mg", 0.9333, 0.1751, 0.6304], ["Ho", 0.1695, 0.6812, 0.2981], ["O", 0.006, 0.5197, 0.7888], ["O", 0.7776, 0.16, 0.8373], ["O", 0.3017, 0.6713, 0.4835], ["O", 0.4696, 0.1367, 0.7389], ["Ho", 0.1498, 0.4506, 0.8173], ["O", 0.6695, 0.3508, 0.4229], ["O", 0.2463, 0.119, 0.5609], ["O", 0.0686, 0.8472, 0.8168], ["Ho", 0.1529, 0.7006, 0.4195], ["O", 0.7854, 0.2229, 0.6203], ["Mg", 0.9799, 0.0869, 0.5092], ["Ho", 0.2106, 0.9959, 0.4648], ["O", 0.6015, 0.7045, 0.7093], ["O", 0.7067, 0.3058, 0.5294], ["Ho", 0.5439, 0.6884, 0.2822], ["Ho", 0.6628, 0.4728, 0.487], ["O", 0.4993, 0.3855, 0.5418], ["O", 0.3823, 0.3378, 0.6448], ["O", 0.8298, 0.1177, 0.2874], ["Mg", 0.9694, 0.4301, 0.721], ["O", 0.4732, 0.1155, 0.6326], ["O", 0.3471, 0.9215, 0.4254], ["O", 0.0579, 0.5242, 0.559], ["O", 0.034, 0.6972, 0.3492], ["O", 0.4966, 0.9979, 0.5449], ["O", 0.2787, 0.4147, 0.5334], ["Mg", 0.0099, 0.124, 0.2863], ["Ho", 0.4687, 0.1793, 0.5524], ["O", 0.6308, 0.8364, 0.5167], ["O", 0.1153, 0.9552, 0.3916], ["O", 0.1377, 0.2662, 0.2361], ["Mg", 0.5194, 0.587, 0.7713], ["O", 0.9007, 0.7502, 0.7166], ["Mg", 0.6769, 0.9869, 0.2488], ["O", 0.4531, 0.3974, 0.3915], ["Ho", 0.7222, 0.0269, 0.3662], ["Mg", 0.0747, 0.371, 0.3744], ["O", 0.9654, 0.3831, 0.8849], ["O", 0.4099, 0.1739, 0.4699], ["Mg", 0.7253, 0.6353, 0.6869], ["O", 0.0028, 0.5282, 0.6582], ["Ho", 0.1198, 0.4373, 0.4968], ["Mg", 0.1632, 0.5228, 0.6226], ["O", 0.868, 0.0434, 0.5734], ["Ho", 0.2538, 0.974, 0.7622], ["O", 0.2821, 0.1319, 0.8141], ["Mg", 0.9794, 0.9531, 0.6957], ["O", 0.306, 0.905, 0.3004], ["O", 0.69, 0.6606, 0.3265], ["Mg", 0.3841, 0.1832, 0.6774], ["O", 0.1171, 0.7843, 0.4913], ["Ho", 0.728, 0.1121, 0.5426], ["O", 0.5896, 0.0854, 0.2219], ["O", 0.8729, 0.2447, 0.3771], ["O", 0.5213, 0.8893, 0.6658], ["Mg", 0.1573, 0.9763, 0.6095], ["Ho", 0.8438, 0.4475, 0.5918], ["O", 0.3119, 0.6306, 0.2421], ["O", 0.0633, 0.2328, 0.8356], ["Ho", 0.4493, 0.6265, 0.5349], ["Mg", 0.4731, 0.6982, 0.6443], ["O", 0.2848, 0.6821, 0.362], ["O", 0.3476, 0.6992, 0.588], ["O", 0.6481, 0.0013, 0.7515], ["O", 0.9303, 0.2348, 0.4998], ["Mg", 0.4053, 0.9027, 0.6103], ["O", 0.6674, 0.823, 0.2181], ["O", 0.1179, 0.2308, 0.3463], ["O", 0.3043, 0.5856, 0.6812], ["O", 0.8665, 0.0438, 0.6875], ["O", 0.058, 0.4488, 0.3036], ["Ho", 0.3404, 0.3293, 0.4678], ["O", 0.6595, 0.0884, 0.4548], ["Ho", 0.3781, 0.7607, 0.7399], ["O", 0.7994, 0.6514, 0.4297], ["O", 0.5561, 0.8163, 0.4081], ["Mg", 0.9196, 0.1892, 0.8849], ["O", 0.1875, 0.0273, 0.688], ["O", 0.2045, 0.8331, 0.6073], ["Ho", 0.5648, 0.077, 0.8062], ["Mg", 0.4564, 0.275, 0.7903], ["Ho", 0.8129, 0.3624, 0.822], ["O", 0.1907, 0.7648, 0.7315], ["Mg", 0.1951, 0.7162, 0.5463], ["Mg", 0.8887, 0.7884, 0.7866], ["O", 0.0175, 0.9554, 0.2952], ["O", 0.8536, 0.9452, 0.3925], ["Ho", 0.9139, 0.8014, 0.3508], ["Ho", 0.0836, 0.052, 0.8403], ["Mg", 0.4215, 0.8813, 0.3537], ["O", 0.9502, 0.9836, 0.7754], ["Ho", 0.8239, 0.3055, 0.4457], ["O", 0.9018, 0.8819, 0.5005], ["O", 0.125, 0.3208, 0.6307], ["O", 0.35, 0.1806, 0.3067], ["O", 0.6995, 0.6541, 0.808], ["O", 0.186, 0.6352, 0.8652], ["Ho", 0.481, 0.8847, 0.4736], ["O", 0.557, 0.0778, 0.3575], ["Mg", 0.8559, 0.3069, 0.3078], ["Ho", 0.6539, 0.4633, 0.3594], ["Mg", 0.2537, 0.2881, 0.5883], ["Ho", 0.7143, 0.7896, 0.4475], ["O", 0.8142, 0.6007, 0.5411], ["Ho", 0.0535, 0.7332, 0.6693], ["O", 0.5884, 0.6546, 0.6012], ["Ho", 0.6342, 0.1342, 0.6842], ["Ho", 0.4035, 0.5851, 0.3958], ["O", 0.0243, 0.4859, 0.4339], ["Mg", 0.5542, 0.466, 0.6098], ["O", 0.6043, 0.2827, 0.829], ["O", 0.2282, 0.4213, 0.4266], ["Ho", 0.8902, 0.1404, 0.7665], ["Ho", 0.799, 0.827, 0.5734], ["O", 0.4277, 0.3995, 0.7514], ["O", 0.5687, 0.8737, 0.3066], ["O", 0.3509, 0.5923, 0.7866], ["O", 0.7168, 0.4931, 0.644], ["Mg", 0.2003, 0.9949, 0.3198], ["O", 0.9631, 0.8627, 0.625], ["O", 0.1361, 0.1466, 0.4637], ["O", 0.072, 0.3392, 0.7426], ["O", 0.7924, 0.2775, 0.743], ["Mg", 0.2076, 0.4403, 0.2703], ["Mg", 0.6827, 0.8985, 0.7024], ["Mg", 0.1228, 0.7095, 0.8098], ["Mg", 0.9292, 0.7272, 0.4901], ["Ho", 0.2651, 0.3906, 0.7022], ["O", 0.3711, 0.5012, 0.3142], ["Mg", 0.5248, 0.1437, 0.4219], ["O", 0.9173, 0.0157, 0.8967], ["O", 0.3733, 0.8936, 0.8019], ["Mg", 0.3156, 0.3121, 0.3374], ["Ho", 0.5062, 0.1406, 0.2902], ["H", 0.3179, 0.6632, 0.2079], ["H", 0.6481, 0.1617, 0.2012], ["H", 0.1988, 0.2415, 0.2211], ["H", 0.7496, 0.8268, 0.2076], ["H", 0.025, 0.4692, 0.9006], ["H", 0.2771, 0.7009, 0.8741], ["H", 0.8424, 0.9323, 0.9082], ["H", 0.6883, 0.6108, 0.8405]]}, "definitions": "The barrier for holes is the channel's valence edge less the insulator's, and that for electrons is the insulator's conduction edge less the channel's. By our own rule, the glass's valence edge passes over one filled level for every 20 anions, which in oxides usually puts it 0.2 to 0.7 eV under the highest, and with nitrogen can put it further. Its conduction edge passes over up to as many empty levels that are spread over fewer than ten atoms.", "run_times": ["r²SCAN and HSE06 on the channel in our DFT code, 2 runs (3 to 12 atoms): 10 to 58 s each on 16 vCPUs (AMD EPYC).", "melt, quench and vibrations of the glass with PET-MAD, 6 runs (108 atoms): 974 to 2,386 s each on 4 vCPUs (AMD EPYC, Intel Xeon).", "r²SCAN relaxation of the glass in our DFT code, 6 runs (108 atoms): 104 to 237 s each on 16 vCPUs (AMD EPYC).", "levels of the glass in our DFT code, once with HSE06 and twice with dielectric-dependent PBE0, 6 runs (108 atoms): 249 to 486 s each on 16 vCPUs (AMD EPYC, Intel Xeon).", "melt and quench of the film with PET-MAD, 16 runs (147 atoms): 894 to 2,949 s each on 4 vCPUs (AMD EPYC, Intel Xeon).", "relaxation of the sheet on the film with PET-MAD and D3, 16 runs (183 atoms): 288 to 731 s each on 4 vCPUs (AMD EPYC, Intel Xeon).", "r²SCAN+rVV10 relaxation of the stack in our DFT code, 16 runs (183 atoms): 102 to 398 s each on 16 vCPUs (AMD EPYC, Intel Xeon)."]}